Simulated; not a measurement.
{"formula": "Nb4Mo3Ir", "space_group": "Pmmm", "property": "electric field gradients and quadrupole couplings", "method": {"name": "r²SCAN", "program": "dft", "known_error": "These runs use's own PAW data, which differ from the ground state's."}, "notes": ["The gradients are for atoms at rest. Vzz is the tensor's principal value of largest size. A coupling is the size of eQVzz/h, for the isotope's tabulated quadrupole moment Q (Stone, IAEA, INDC(NDS)-0833, 2021). A site's number counts its element's sites in the structure's order.", "Spin–orbit coupling is left out, which can move the gradients at and beside Ir. In our tests it moved some heavy elements' by next to nothing, and Bi's in Bi₂Se₃ by over half."], "caution": "Some of these results are doubtful; see the notes after them.", "values": {"sites": {"Nb1": {"Vzz_1e21_V_per_m2": -1.23, "asymmetry": 0.64, "isotope": "93Nb", "quadrupole_coupling_size_MHz": 9.51, "highest_NQR_line_MHz": 1.53}, "Nb2": {"Vzz_1e21_V_per_m2": 1.71, "asymmetry": 0.79, "isotope": "93Nb", "quadrupole_coupling_size_MHz": 13.3, "highest_NQR_line_MHz": 2.1}, "Nb3": {"Vzz_1e21_V_per_m2": null}, "Mo1": {"Vzz_1e21_V_per_m2": 0.85, "asymmetry": 0.58, "isotope": "95Mo", "quadrupole_coupling_size_MHz": 0.45, "highest_NQR_line_MHz": 0.128}, "Mo2": {"Vzz_1e21_V_per_m2": -3.77, "asymmetry": 0.26, "isotope": "95Mo", "quadrupole_coupling_size_MHz": 2.01, "highest_NQR_line_MHz": 0.594}, "Ir": {"Vzz_1e21_V_per_m2": 23.3, "asymmetry": 0.23, "Vzz_axis": "along a", "isotope": "191Ir", "quadrupole_coupling_size_MHz": 459, "highest_NQR_line_MHz": 232}}}, "structure": {"cell": {"a": 3.225, "b": 4.538, "c": 9.042}, "sites": [["Nb", "1a", 0, 0, 0], ["Nb", "1c", 0, 0, 0.5], ["Nb", "2r", 0, 0.5, 0.2482], ["Mo", "1f", 0.5, 0.5, 0], ["Mo", "2s", 0.5, 0, 0.2555], ["Ir", "1h", 0.5, 0.5, 0.5]], "relaxed_in": "r²SCAN", "starting_structure": "a calculated one from the Alexandria database"}, "ground_state": {"method": "r²SCAN", "program": "dft", "energy_above_hull_meV_per_atom": 22, "magnetic_order": "none"}, "notes_on_the_results": {"notes": ["In 10²¹ V/m², Vzz comes out as −0.55 (asymmetry 0.44) at Nb3. That isn't given as a value, since it changes much with the k-points.", "By Löwdin's projections in the DFT code, Ir's d orbitals hold 7.86 electrons, and dxy + dx²−y² − (dxz + dyz)/2 − dz² is −0.02, with z along the axis of Vzz. These counts move charge from anions to cations, so they compare only between sites with like neighbours, and to about 0.03 electron. A positive imbalance makes Vzz more positive, but uneven p orbitals, which aren't counted, often outweigh it.", "The gradient at Ir is less sure than the known error says.", "At Nb1, Nb2, Mo1 and Mo2, a coarser mesh of k-points may change the gradient by up to a quarter, or by 0.04 × 10²¹ V/m² where it is small."]}, "run_times": {"this_property": ["r²SCAN single point with electric field gradients (8 atoms, 2,964 k-points): 2.4 min on 4 vCPUs (Intel Xeon).", "r²SCAN single point with electric field gradients on a coarser k-mesh as a check (8 atoms, 1,400 k-points): 2.1 min on 4 vCPUs (Intel Xeon).", "r²SCAN single point (8 atoms, 640 k-points): 32 s on 4 vCPUs (AMD EPYC).", "Together these used 20 vCPU-minutes."]}}